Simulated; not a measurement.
{"material": "Na on 4H-SiC(0001)", "family": "contacts to silicon carbide", "design": {"semiconductor": "4H-SiC", "face": "(0001)", "contact": "Na"}, "name": "Na on 4H-SiC(0001)", "semiconductor": "4H-SiC", "semiconductor_face": "(0001)", "contact": "Na", "contact_structure": "bcc", "contact_space_group": "Im-3m", "spin": "none, so any magnetic order is left out", "terminating_element": null, "segregated_element": null, "method": "Periodic cells of alternating semiconductor and contact, each with two interfaces and its own orientation of the contact, which takes the strain. The learned potential PET-MAD chose each cell's endings and arrangement. Our DFT code then relaxed all but the semiconductor's middle in r²SCAN (PAW, 480 eV). A barrier joins r²SCAN's Fermi level to the bulk's HSE06 band edges through the electrostatic potential in that middle, with spin–orbit coupling in the valence edge. It is the named face's, and the interface energy is the mean of that face's and the opposite one's. The interface energy is against the bulk semiconductor and the strained contact, whose strain energy is the learned potential's, at the chemical potentials given, which are in the middle of any range that is left free, and against the pure element for any added atoms. That with no reservoir has each cell at the potentials that favour it least, of those that the two crystals allow. A relaxation has settled once its forces are under 0.12 eV/Å and the next step promises under 0.03 eV, or once they are under 0.35 eV/Å and two steps have gained under 0.03 eV.", "check_against_measurements": {"summary": "This method failed its comparison with measurements on such contacts. Against 8 published barriers of cleanly laid or reacted contacts on bare 6H-SiC, it was 0.39 eV off (root mean square), and 0.18 eV too high on average. Seven more, on oxygen-covered 3C-SiC, were 0.71 eV too low. Over all 15, the difference between two contacts was 0.51 eV off, which is worse than the 0.41 eV of predicting none, and had the right sign in only 12 of 23 pairs that differ by 0.2 eV or more. Most compounds, and interface energies, are unchecked. The calculated gaps are 0.11 to 0.14 eV under the measured ones in Hara's thesis (Kyoto University). So these values are this method's, and aren't known to be a real contact's.", "properties": {}}, "notes": ["on this polar face the barrier is rough, as the potential's slope in the semiconductor's middle is followed in a straight line to the face", "every interface is clean and at 0 K; the search lets the outer 3 to 4 Å of each crystal mix, which for a reactive metal can take up most or all of the contact, as that may be only 11 Å thick", "the search is short and can miss the lowest arrangement, and the barriers have no image lowering or band bending", "the k-mesh is shifted to leave out the zone's centre, so states at a band's very edge aren't sampled; a negative barrier means that the Fermi level lies in the band, and its size is rough", "VASP supplied the band edges' small steps from the k-mesh to the true extrema, and the spin–orbit shift", "the search could add or remove outer atoms, so the element that meets the contact needn't be the one that usually ends this face"], "electron_barrier_eV": 1.47, "hole_barrier_eV": 1.67, "hse06_band_gap_eV": 3.14, "interface_energy_J_per_m2": 1.96, "interface_energy_with_no_reservoir_J_per_m2": 2.08, "values_are": "means over the cells", "cells_without_a_result": 0, "barrier_standard_error_eV": 0.16, "barrier_standard_error_is": "from these cells' scatter", "chemical_potentials_against_the_elements_eV": {"Si": -0.36, "C": -0.36, "Na": 0.0}, "cells": [{"contact_face": "(110)", "contact_strains_percent": [1.7, -4.1], "area_angstrom2": 73.7, "formula": "C81Na31Si83", "electron_barrier_eV": 1.65, "hole_barrier_eV": 1.48, "interface_energy_J_per_m2": 1.89, "rough_electron_barrier_at_the_opposite_face_eV": 2.65, "k_mesh": [4, 4, 1], "largest_force_eV_per_angstrom": 0.071, "relaxation_settled": true, "thickest_mixed_layer_angstrom": 0.0, "contact_atoms": 31, "contact_atoms_over_3.6_angstrom_from_the_semiconductors": 16, "structure_from_the_learned_potential": {"lattice_angstrom": [[-1.538, 7.991, 0.0], [-9.227, 0.0, 0.0], [-2.192, 1.873, 37.823]], "species": ["Na", "Na", "Na", "Na", "Na", "Na", "Na", "Si", "C", "C", "C", "C", "C", "C", "C", "C", "C", "Si", "Si", "Si", "Si", "Si", "Si", "Si", "Si", "Si", "C", "C", "C", "C", "C", "C", "C", "C", "C", "Si", "Si", "Si", "Si", "Si", "Si", "Si", "Si", "Si", "C", "C", "C", "C", "C", "C", "C", "C", "C", "Si", "Si", "Si", "Si", "Si", "Si", "Si", "Si", "Si", "C", "C", "C", "C", "C", "C", "C", "C", "C", "Si", "Si", "Si", "Si", "Si", "Si", "Si", "Si", "Si", "C", "C", "C", "C", "C", "C", "C", "C", "C", "Si", "Si", "Si", "Si", "Si", "Si", "Si", "Si", "Si", "C", "C", "C", "C", "C", "C", "C", "C", "C", "Si", "Si", "Si", "Si", "Si", "Si", "Si", "Si", "Si", "C", "C", "C", "C", "C", "C", "C", "C", "C", "Si", "Si", "Si", "Si", "Si", "Si", "Si", "Si", "Si", "C", "C", "C", "C", "C", "C", "C", "C", "C", "Si", "Si", "Si", "Si", "Si", "Si", "Si", "Si", "Si", "C", "C", "C", "C", "C", "C", "C", "C", "C", "Si", "Si", "Si", "Si", "Si", "Si", "Si", "Si", "Si", "Si", "Na", "Na", "Na", "Na", "Na", "Na", "Na", "Na", "Na", "Na", "Na", "Na", "Na", "Na", "Na", "Na", "Na", "Na", "Na", "Na", "Na", "Na", "Na", "Na"], "cartesian_positions_angstrom": [[-3.359, 3.644, -12.272], [-7.525, 6.057, -12.274], [-1.555, 6.252, -12.241], [-9.177, 3.505, -12.255], [-1.589, 0.858, -12.218], [-4.675, 0.93, -12.221], [-7.604, 0.962, -12.208], [-4.636, 6.221, -11.464], [-9.229, 5.329, -10.462], [-1.565, 2.656, -10.451], [-9.234, 0.002, -10.409], [-7.69, 7.985, -10.407], [-7.693, 2.666, -10.406], [-4.61, 2.639, -10.373], [-3.177, 5.38, -10.376], [-4.618, 7.887, -10.362], [-6.055, 5.388, -10.349], [-1.53, 4.426, -9.88], [-7.692, 4.423, -9.884], [-9.228, 7.098, -9.848], [-6.166, 1.785, -9.841], [-9.23, 1.788, -9.84], [-3.078, 1.784, -9.834], [-4.626, 4.342, -9.706], [-3.005, 7.143, -9.696], [-6.229, 7.15, -9.686], [-1.552, 4.446, -7.92], [-7.677, 4.454, -7.912], [-3.071, 1.753, -7.886], [-9.231, 7.096, -7.884], [-9.234, 1.778, -7.883], [-6.158, 1.772, -7.872], [-4.614, 4.429, -7.826], [-3.073, 7.104, -7.824], [-6.157, 7.109, -7.816], [-9.225, 3.556, -7.299], [-7.694, 0.884, -7.274], [-3.063, 3.536, -7.262], [-1.524, 6.207, -7.255], [-6.168, 3.538, -7.253], [-7.705, 6.211, -7.252], [-4.622, 0.904, -7.243], [-1.53, 0.899, -7.244], [-4.614, 6.211, -7.23], [-1.536, 6.209, -5.346], [-1.537, 0.889, -5.34], [-3.07, 3.546, -5.352], [-7.693, 6.213, -5.343], [-7.692, 0.887, -5.352], [-9.226, 3.557, -5.371], [-4.612, 6.213, -5.334], [-4.612, 0.892, -5.338], [-6.157, 3.551, -5.344], [-9.228, 7.105, -4.734], [-9.225, 1.78, -4.74], [-1.534, 4.436, -4.737], [-6.154, 7.103, -4.732], [-6.156, 1.774, -4.734], [-7.693, 4.438, -4.735], [-3.072, 7.102, -4.731], [-3.074, 1.775, -4.729], [-4.613, 4.433, -4.734], [-9.227, 7.103, -2.836], [-9.227, 1.776, -2.836], [-1.538, 4.44, -2.836], [-6.152, 7.103, -2.836], [-6.152, 1.776, -2.836], [-7.69, 4.44, -2.836], [-3.076, 7.103, -2.836], [-3.076, 1.776, -2.836], [-4.614, 4.44, -2.836], [-6.152, 0.0, -2.205], [-7.69, 2.664, -2.205], [-9.227, 5.327, -2.205], [-3.076, 0.0, -2.205], [-4.614, 2.664, -2.205], [-6.152, 5.327, -2.205], [0.0, 0.0, -2.205], [-1.538, 2.664, -2.205], [-3.076, 5.327, -2.205], [-6.152, 0.0, -0.312], [-7.69, 2.664, -0.312], [-9.227, 5.327, -0.312], [-3.076, 0.0, -0.312], [-4.614, 2.664, -0.312], [-6.152, 5.327, -0.312], [0.0, 0.0, -0.312], [-1.538, 2.664, -0.312], [-3.076, 5.327, -0.312], [-9.227, 7.103, 0.312], [-9.227, 1.776, 0.312], [-1.538, 4.44, 0.312], [-6.152, 7.103, 0.312], [-6.152, 1.776, 0.312], [-7.69, 4.44, 0.312], [-3.076, 7.103, 0.312], [-3.076, 1.776, 0.312], [-4.614, 4.44, 0.312], [-9.227, 7.103, 2.199], [-9.227, 1.776, 2.199], [-1.538, 4.44, 2.199], [-6.152, 7.103, 2.199], [-6.152, 1.776, 2.199], [-7.69, 4.44, 2.199], [-3.076, 7.103, 2.199], [-3.076, 1.776, 2.199], [-4.614, 4.44, 2.199], [-1.538, 6.215, 2.83], [-1.538, 0.888, 2.83], [-3.076, 3.552, 2.83], [-7.69, 6.215, 2.83], [-7.69, 0.888, 2.83], [-9.227, 3.552, 2.83], [-4.614, 6.215, 2.83], [-4.614, 0.888, 2.83], [-6.152, 3.552, 2.83], [-1.54, 6.218, 4.723], [-1.538, 0.888, 4.737], [-3.083, 3.548, 4.724], [-7.685, 6.219, 4.724], [-7.688, 0.901, 4.722], [-9.226, 3.551, 4.724], [-4.614, 6.215, 4.737], [-4.613, 0.887, 4.737], [-6.141, 3.549, 4.724], [-9.227, 7.12, 5.323], [-9.227, 1.778, 5.358], [-1.55, 4.433, 5.326], [-6.15, 7.104, 5.364], [-6.148, 1.778, 5.36], [-7.674, 4.435, 5.326], [-3.077, 7.103, 5.362], [-3.077, 1.776, 5.364], [-4.612, 4.439, 5.364], [-9.227, 7.128, 7.198], [-1.555, 4.429, 7.202], [-7.664, 4.434, 7.203], [-9.226, 1.779, 7.259], [-3.077, 7.1, 7.263], [-6.152, 1.782, 7.263], [-6.152, 7.107, 7.266], [-3.076, 1.779, 7.266], [-4.612, 4.44, 7.27], [-9.225, 5.33, 7.71], [-6.157, 0.006, 7.881], [-1.538, 7.99, 7.879], [-1.535, 2.666, 7.882], [-7.691, 2.674, 7.883], [-3.071, 5.322, 7.891], [-6.148, 5.332, 7.894], [-4.611, 7.995, 7.902], [-4.615, 2.664, 7.908], [-9.224, 5.326, 9.518], [-10.762, 7.971, 9.795], [-7.723, 7.994, 9.802], [-1.519, 2.672, 9.801], [-7.708, 2.694, 9.802], [-4.61, 7.999, 9.81], [-4.632, 2.658, 9.815], [-3.057, 5.309, 9.821], [-6.156, 5.343, 9.824], [-9.24, 7.004, 10.298], [-1.435, 4.474, 10.313], [-7.764, 4.502, 10.318], [-6.163, 7.145, 10.454], [-3.068, 1.795, 10.458], [-3.078, 7.09, 10.462], [-9.221, 1.756, 10.464], [-6.19, 1.793, 10.479], [-4.612, 4.424, 10.508], [-9.162, 5.397, 12.213], [-2.746, 5.166, 12.978], [-4.611, 2.402, 12.969], [-6.811, 0.084, 12.971], [-6.009, 5.719, 13.045], [-1.717, 0.652, 13.061], [-8.267, 2.845, 13.086], [-5.721, 3.957, 16.356], [-9.064, 5.435, 15.485], [-3.182, 6.652, 16.347], [-4.856, 0.057, 16.26], [-8.244, 1.253, 16.332], [-2.301, 2.749, 16.158], [-6.008, 6.184, 19.46], [-9.396, 7.177, 19.161], [-1.879, 0.785, 19.179], [-5.316, 1.885, 19.414], [-8.581, 3.54, 19.038], [-2.775, 4.617, 19.211], [-5.042, 0.141, 23.003], [-8.264, 1.428, 22.038], [-2.309, 2.674, 22.2], [-5.558, 4.027, 22.197], [-8.915, 5.277, 22.403], [-3.08, 6.736, 22.144]]}, "structure_relaxed_in_r2scan": {"lattice_angstrom": [[-1.538, 7.991, 0.0], [-9.227, 0.0, 0.0], [-2.168, 1.86, 37.786]], "species": ["Na", "Na", "Na", "Na", "Na", "Na", "Na", "Si", "C", "C", "C", "C", "C", "C", "C", "C", "C", "Si", "Si", "Si", "Si", "Si", "Si", "Si", "Si", "Si", "C", "C", "C", "C", "C", "C", "C", "C", "C", "Si", "Si", "Si", "Si", "Si", "Si", "Si", "Si", "Si", "C", "C", "C", "C", "C", "C", "C", "C", "C", "Si", "Si", "Si", "Si", "Si", "Si", "Si", "Si", "Si", "C", "C", "C", "C", "C", "C", "C", "C", "C", "Si", "Si", "Si", "Si", "Si", "Si", "Si", "Si", "Si", "C", "C", "C", "C", "C", "C", "C", "C", "C", "Si", "Si", "Si", "Si", "Si", "Si", "Si", "Si", "Si", "C", "C", "C", "C", "C", "C", "C", "C", "C", "Si", "Si", "Si", "Si", "Si", "Si", "Si", "Si", "Si", "C", "C", "C", "C", "C", "C", "C", "C", "C", "Si", "Si", "Si", "Si", "Si", "Si", "Si", "Si", "Si", "C", "C", "C", "C", "C", "C", "C", "C", "C", "Si", "Si", "Si", "Si", "Si", "Si", "Si", "Si", "Si", "C", "C", "C", "C", "C", "C", "C", "C", "C", "Si", "Si", "Si", "Si", "Si", "Si", "Si", "Si", "Si", "Si", "Na", "Na", "Na", "Na", "Na", "Na", "Na", "Na", "Na", "Na", "Na", "Na", "Na", "Na", "Na", "Na", "Na", "Na", "Na", "Na", "Na", "Na", "Na", "Na"], "cartesian_positions_angstrom": [[-3.327, 3.649, -12.229], [-7.527, 6.073, -12.236], [-1.565, 6.24, -12.201], [-9.171, 3.514, -12.215], [-1.596, 0.852, -12.185], [-4.659, 0.917, -12.182], [-7.61, 0.951, -12.17], [-4.632, 6.221, -11.407], [-9.225, 5.331, -10.457], [-1.562, 2.658, -10.448], [-9.234, 0.004, -10.401], [-7.681, 7.984, -10.396], [-7.686, 2.667, -10.402], [-4.608, 2.644, -10.374], [-3.174, 5.383, -10.385], [-4.617, 7.886, -10.369], [-6.052, 5.389, -10.357], [-1.528, 4.427, -9.858], [-7.685, 4.426, -9.859], [-9.223, 7.098, -9.824], [-6.159, 1.788, -9.817], [-9.228, 1.79, -9.821], [-3.077, 1.783, -9.818], [-4.623, 4.346, -9.688], [-3.008, 7.144, -9.678], [-6.222, 7.146, -9.665], [-1.555, 4.448, -7.924], [-7.674, 4.456, -7.918], [-3.07, 1.752, -7.893], [-9.23, 7.099, -7.889], [-9.234, 1.779, -7.89], [-6.155, 1.774, -7.879], [-4.614, 4.43, -7.827], [-3.071, 7.104, -7.823], [-6.156, 7.109, -7.813], [-9.225, 3.56, -7.294], [-7.694, 0.887, -7.268], [-3.065, 3.535, -7.256], [-1.525, 6.21, -7.248], [-6.166, 3.542, -7.246], [-7.704, 6.214, -7.244], [-4.62, 0.902, -7.235], [-1.531, 0.898, -7.237], [-4.614, 6.213, -7.219], [-1.536, 6.21, -5.349], [-1.537, 0.89, -5.342], [-3.07, 3.546, -5.354], [-7.694, 6.213, -5.346], [-7.693, 0.886, -5.357], [-9.228, 3.557, -5.374], [-4.614, 6.214, -5.333], [-4.614, 0.894, -5.34], [-6.158, 3.552, -5.346], [-9.229, 7.104, -4.728], [-9.225, 1.78, -4.735], [-1.534, 4.437, -4.732], [-6.155, 7.104, -4.726], [-6.157, 1.776, -4.728], [-7.694, 4.44, -4.73], [-3.073, 7.103, -4.726], [-3.074, 1.775, -4.724], [-4.614, 4.435, -4.729], [-9.227, 7.103, -2.836], [-9.227, 1.776, -2.836], [-1.538, 4.44, -2.836], [-6.152, 7.103, -2.836], [-6.152, 1.776, -2.836], [-7.69, 4.44, -2.836], [-3.076, 7.103, -2.836], [-3.076, 1.776, -2.836], [-4.614, 4.44, -2.836], [-6.152, 0.0, -2.205], [-7.69, 2.664, -2.205], [-9.227, 5.327, -2.205], [-3.076, 0.0, -2.205], [-4.614, 2.664, -2.205], [-6.152, 5.327, -2.205], [0.0, 0.0, -2.205], [-1.538, 2.664, -2.205], [-3.076, 5.327, -2.205], [-6.152, 0.0, -0.312], [-7.69, 2.664, -0.312], [-9.227, 5.327, -0.312], [-3.076, 0.0, -0.312], [-4.614, 2.664, -0.312], [-6.152, 5.327, -0.312], [0.0, 0.0, -0.312], [-1.538, 2.664, -0.312], [-3.076, 5.327, -0.312], [-9.227, 7.103, 0.312], [-9.227, 1.776, 0.312], [-1.538, 4.44, 0.312], [-6.152, 7.103, 0.312], [-6.152, 1.776, 0.312], [-7.69, 4.44, 0.312], [-3.076, 7.103, 0.312], [-3.076, 1.776, 0.312], [-4.614, 4.44, 0.312], [-9.227, 7.103, 2.199], [-9.227, 1.776, 2.199], [-1.538, 4.44, 2.199], [-6.152, 7.103, 2.199], [-6.152, 1.776, 2.199], [-7.69, 4.44, 2.199], [-3.076, 7.103, 2.199], [-3.076, 1.776, 2.199], [-4.614, 4.44, 2.199], [-1.538, 6.215, 2.83], [-1.538, 0.888, 2.83], [-3.076, 3.552, 2.83], [-7.69, 6.215, 2.83], [-7.69, 0.888, 2.83], [-9.227, 3.552, 2.83], [-4.614, 6.215, 2.83], [-4.614, 0.888, 2.83], [-6.152, 3.552, 2.83], [-1.54, 6.217, 4.726], [-1.539, 0.888, 4.738], [-3.085, 3.547, 4.727], [-7.687, 6.218, 4.727], [-7.689, 0.9, 4.724], [-9.226, 3.552, 4.729], [-4.615, 6.213, 4.74], [-4.614, 0.887, 4.741], [-6.142, 3.547, 4.727], [-9.227, 7.119, 5.324], [-9.228, 1.778, 5.355], [-1.551, 4.434, 5.327], [-6.152, 7.103, 5.362], [-6.151, 1.777, 5.36], [-7.674, 4.435, 5.33], [-3.078, 7.102, 5.358], [-3.078, 1.776, 5.362], [-4.614, 4.438, 5.364], [-9.228, 7.124, 7.202], [-1.556, 4.43, 7.206], [-7.666, 4.434, 7.212], [-9.228, 1.774, 7.26], [-3.08, 7.099, 7.263], [-6.155, 1.778, 7.268], [-6.152, 7.108, 7.273], [-3.078, 1.781, 7.267], [-4.615, 4.438, 7.281], [-9.227, 5.328, 7.716], [-6.161, 0.003, 7.883], [-1.54, 7.983, 7.876], [-1.534, 2.668, 7.88], [-7.696, 2.672, 7.886], [-3.072, 5.322, 7.895], [-6.151, 5.334, 7.902], [-4.61, 7.999, 7.898], [-4.62, 2.66, 7.916], [-9.225, 5.322, 9.524], [-10.766, 7.96, 9.799], [-7.728, 7.994, 9.816], [-1.519, 2.673, 9.81], [-7.714, 2.693, 9.81], [-4.606, 8.008, 9.812], [-4.637, 2.652, 9.831], [-3.061, 5.301, 9.836], [-6.16, 5.346, 9.853], [-9.244, 6.999, 10.307], [-1.439, 4.469, 10.322], [-7.77, 4.497, 10.338], [-6.16, 7.155, 10.449], [-3.069, 1.801, 10.459], [-3.086, 7.085, 10.467], [-9.225, 1.744, 10.469], [-6.198, 1.795, 10.492], [-4.619, 4.415, 10.525], [-9.186, 5.377, 12.209], [-2.777, 5.211, 12.904], [-4.588, 2.434, 12.912], [-6.76, 0.04, 12.897], [-6.007, 5.662, 12.961], [-1.697, 0.687, 12.97], [-8.141, 2.847, 12.996], [-5.728, 4.007, 16.419], [-9.07, 5.421, 15.4], [-3.164, 6.654, 16.299], [-4.852, 0.057, 16.227], [-8.25, 1.271, 16.293], [-2.297, 2.764, 16.115], [-6.007, 6.224, 19.477], [-9.417, 7.147, 19.103], [-1.86, 0.804, 19.141], [-5.327, 1.859, 19.42], [-8.578, 3.56, 19.005], [-2.805, 4.603, 19.188], [-5.034, 0.119, 23.101], [-8.236, 1.405, 22.008], [-2.311, 2.664, 22.189], [-5.579, 4.026, 22.192], [-8.94, 5.302, 22.396], [-3.087, 6.737, 22.136]]}}, {"contact_face": "(110)", "contact_strains_percent": [3.0, 0.9], "area_angstrom2": 65.5, "formula": "C72Na27Si74", "electron_barrier_eV": 1.15, "hole_barrier_eV": 1.99, "interface_energy_J_per_m2": 1.9, "rough_electron_barrier_at_the_opposite_face_eV": 2.99, "k_mesh": [4, 4, 1], "largest_force_eV_per_angstrom": 0.047, "relaxation_settled": true, "thickest_mixed_layer_angstrom": 0.0, "contact_atoms": 27, "contact_atoms_over_3.6_angstrom_from_the_semiconductors": 12, "structure_from_the_learned_potential": {"lattice_angstrom": [[-6.152, 0.0, 0.0], [3.076, -10.655, 0.0], [1.731, 2.861, 37.515]], "species": ["Na", "Na", "Na", "Na", "Na", "Na", "Na", "Na", "Na", "Na", "Na", "Na", "C", "C", "C", "C", "C", "C", "C", "C", "Si", "Si", "Si", "Si", "Si", "Si", "Si", "Si", "C", "C", "C", "C", "C", "C", "C", "C", "Si", "Si", "Si", "Si", "Si", "Si", "Si", "Si", "C", "C", "C", "C", "C", "C", "C", "C", "Si", "Si", "Si", "Si", "Si", "Si", "Si", "Si", "C", "C", "C", "C", "C", "C", "C", "C", "Si", "Si", "Si", "Si", "Si", "Si", "Si", "Si", "C", "C", "C", "C", "C", "C", "C", "C", "Si", "Si", "Si", "Si", "Si", "Si", "Si", "Si", "C", "C", "C", "C", "C", "C", "C", "C", "Si", "Si", "Si", "Si", "Si", "Si", "Si", "Si", "C", "C", "C", "C", "C", "C", "C", "C", "Si", "Si", "Si", "Si", "Si", "Si", "Si", "Si", "C", "C", "C", "C", "C", "C", "C", "C", "Si", "Si", "Si", "Si", "Si", "Si", "Si", "Si", "C", "C", "C", "C", "C", "C", "C", "C", "Si", "Si", "Si", "Si", "Si", "Si", "Si", "Si", "Si", "Si", "Na", "Na", "Na", "Na", "Na", "Na", "Na", "Na", "Na", "Na", "Na", "Na", "Na", "Na", "Na"], "cartesian_positions_angstrom": [[-3.094, -8.231, -15.64], [-0.017, -6.142, -15.674], [-3.092, -3.705, -15.577], [-0.008, -10.38, -15.588], [0.001, -1.775, -12.203], [0.0, -7.124, -12.157], [-4.616, -4.453, -12.157], [-1.536, -4.453, -12.158], [-3.076, -1.774, -12.158], [1.539, -9.756, -12.155], [-1.54, -9.756, -12.155], [-3.075, -7.088, -12.159], [-1.541, -2.665, -10.405], [-6.156, -0.002, -10.405], [-4.62, -2.665, -10.405], [-3.08, -0.001, -10.397], [-0.004, -5.33, -10.396], [-3.08, -5.33, -10.395], [1.533, -7.992, -10.393], [-1.542, -7.992, -10.393], [-0.004, -3.552, -9.823], [-1.541, -0.89, -9.824], [-3.08, -3.553, -9.824], [-4.619, -0.89, -9.824], [-3.08, -8.88, -9.82], [-1.542, -6.217, -9.816], [-0.004, -8.88, -9.816], [1.534, -6.217, -9.816], [-0.002, -3.554, -7.866], [-3.078, -3.552, -7.868], [-3.078, -8.883, -7.864], [-1.539, -0.89, -7.867], [-4.617, -0.89, -7.866], [-1.54, -6.217, -7.861], [-0.002, -8.882, -7.862], [1.536, -6.218, -7.861], [-3.077, -1.777, -7.268], [-1.54, -4.441, -7.267], [-4.615, -4.441, -7.267], [-0.001, -1.778, -7.267], [-3.077, -7.107, -7.266], [-1.539, -9.77, -7.266], [1.536, -9.77, -7.266], [-0.002, -7.106, -7.264], [1.538, -9.768, -5.344], [0.0, -7.104, -5.344], [-1.538, -4.44, -5.346], [-1.538, -9.768, -5.345], [-3.076, -7.104, -5.345], [-4.614, -4.44, -5.346], [-0.0, -1.777, -5.345], [-3.076, -1.777, -5.346], [-3.076, -8.88, -4.74], [1.538, -6.216, -4.74], [-0.0, -3.553, -4.74], [-0.0, -8.88, -4.74], [-1.538, -6.216, -4.74], [-3.076, -3.553, -4.74], [-4.614, -0.889, -4.74], [-1.538, -0.889, -4.74], [-3.076, -8.879, -2.836], [1.538, -6.215, -2.836], [0.0, -3.552, -2.836], [0.0, -8.879, -2.836], [-1.538, -6.215, -2.836], [-3.076, -3.552, -2.836], [-4.614, -0.888, -2.836], [-1.538, -0.888, -2.836], [-1.538, -7.991, -2.205], [-3.076, -5.327, -2.205], [-4.614, -2.664, -2.205], [1.538, -7.991, -2.205], [0.0, -5.327, -2.205], [-1.538, -2.664, -2.205], [-3.076, 0.0, -2.205], [0.0, 0.0, -2.205], [-1.538, -7.991, -0.312], [-3.076, -5.327, -0.312], [-4.614, -2.664, -0.312], [1.538, -7.991, -0.312], [0.0, -5.327, -0.312], [-1.538, -2.664, -0.312], [-3.076, 0.0, -0.312], [0.0, 0.0, -0.312], [-3.076, -8.879, 0.312], [1.538, -6.215, 0.312], [0.0, -3.552, 0.312], [0.0, -8.879, 0.312], [-1.538, -6.215, 0.312], [-3.076, -3.552, 0.312], [-4.614, -0.888, 0.312], [-1.538, -0.888, 0.312], [-3.076, -8.879, 2.199], [1.538, -6.215, 2.199], [0.0, -3.552, 2.199], [0.0, -8.879, 2.199], [-1.538, -6.215, 2.199], [-3.076, -3.552, 2.199], [-4.614, -0.888, 2.199], [-1.538, -0.888, 2.199], [1.538, -9.767, 2.83], [0.0, -7.103, 2.83], [-1.538, -4.44, 2.83], [-1.538, -9.767, 2.83], [-3.076, -7.103, 2.83], [-4.614, -4.44, 2.83], [0.0, -1.776, 2.83], [-3.076, -1.776, 2.83], [1.539, -9.764, 4.732], [-0.004, -7.108, 4.718], [-1.538, -4.434, 4.74], [-1.537, -9.783, 4.724], [-3.071, -7.107, 4.717], [-4.613, -4.426, 4.72], [0.0, -1.769, 4.743], [-3.075, -1.769, 4.743], [-3.061, -8.887, 5.336], [1.538, -6.207, 5.304], [0.004, -3.541, 5.36], [-0.013, -8.89, 5.337], [-1.538, -6.219, 5.339], [-3.08, -3.542, 5.36], [-4.613, -0.894, 5.386], [-1.538, -0.879, 5.37], [1.539, -6.208, 7.166], [-3.05, -8.886, 7.228], [-0.024, -8.89, 7.229], [-1.539, -6.218, 7.234], [0.008, -3.539, 7.263], [-3.083, -3.54, 7.264], [-1.538, -0.868, 7.275], [-4.613, -0.896, 7.316], [1.537, -7.994, 7.724], [0.012, -5.332, 7.819], [-3.088, -5.33, 7.827], [-1.538, -2.647, 7.879], [-1.535, -7.981, 7.888], [-6.151, 0.008, 7.921], [-3.075, 0.004, 7.932], [-4.613, -2.669, 7.957], [1.532, -7.998, 9.538], [0.029, -5.357, 9.699], [-3.108, -5.349, 9.712], [-1.538, -2.65, 9.76], [-3.081, -10.625, 9.85], [0.005, -10.64, 9.87], [-1.531, -7.952, 9.896], [-4.618, -2.685, 9.968], [1.536, -6.309, 10.291], [-3.159, -8.805, 10.348], [-1.538, -6.109, 10.377], [0.087, -8.824, 10.384], [-0.078, -3.632, 10.401], [-2.999, -3.615, 10.435], [-1.523, -0.897, 10.538], [-4.628, -0.843, 10.575], [1.534, -7.847, 12.277], [-1.535, -4.586, 12.323], [-3.126, -10.17, 13.034], [-1.368, -7.46, 13.134], [-3.063, -0.801, 13.16], [-0.029, -2.308, 13.141], [-4.415, -5.024, 13.229], [1.664, -7.653, 15.548], [-1.399, -4.844, 15.578], [-4.403, -2.8, 16.404], [-1.348, -9.609, 16.252], [-1.295, -0.925, 16.386], [-1.364, -3.148, 19.062], [-4.446, -5.358, 18.74], [-1.372, -7.196, 18.75], [1.703, -9.27, 18.885], [-4.436, -0.655, 19.439]]}, "structure_relaxed_in_r2scan": {"lattice_angstrom": [[-6.152, 0.0, 0.0], [3.076, -10.655, 0.0], [1.748, 2.834, 37.364]], "species": ["Na", "Na", "Na", "Na", "Na", "Na", "Na", "Na", "Na", "Na", "Na", "Na", "C", "C", "C", "C", "C", "C", "C", "C", "Si", "Si", "Si", "Si", "Si", "Si", "Si", "Si", "C", "C", "C", "C", "C", "C", "C", "C", "Si", "Si", "Si", "Si", "Si", "Si", "Si", "Si", "C", "C", "C", "C", "C", "C", "C", "C", "Si", "Si", "Si", "Si", "Si", "Si", "Si", "Si", "C", "C", "C", "C", "C", "C", "C", "C", "Si", "Si", "Si", "Si", "Si", "Si", "Si", "Si", "C", "C", "C", "C", "C", "C", "C", "C", "Si", "Si", "Si", "Si", "Si", "Si", "Si", "Si", "C", "C", "C", "C", "C", "C", "C", "C", "Si", "Si", "Si", "Si", "Si", "Si", "Si", "Si", "C", "C", "C", "C", "C", "C", "C", "C", "Si", "Si", "Si", "Si", "Si", "Si", "Si", "Si", "C", "C", "C", "C", "C", "C", "C", "C", "Si", "Si", "Si", "Si", "Si", "Si", "Si", "Si", "C", "C", "C", "C", "C", "C", "C", "C", "Si", "Si", "Si", "Si", "Si", "Si", "Si", "Si", "Si", "Si", "Na", "Na", "Na", "Na", "Na", "Na", "Na", "Na", "Na", "Na", "Na", "Na", "Na", "Na", "Na"], "cartesian_positions_angstrom": [[-3.097, -8.208, -15.596], [-0.001, -6.19, -15.658], [-3.097, -3.718, -15.542], [-0.009, -10.366, -15.572], [-0.002, -1.777, -12.163], [-0.001, -7.12, -12.127], [-4.617, -4.45, -12.132], [-1.54, -4.449, -12.131], [-3.078, -1.776, -12.126], [1.537, -9.759, -12.124], [-1.541, -9.758, -12.124], [-3.078, -7.085, -12.128], [-1.538, -2.664, -10.387], [-6.153, -0.001, -10.384], [-4.616, -2.664, -10.386], [-3.077, 0.001, -10.374], [-0.002, -5.329, -10.378], [-3.078, -5.327, -10.379], [1.537, -7.99, -10.375], [-1.54, -7.99, -10.374], [-0.002, -3.552, -9.798], [-1.537, -0.892, -9.798], [-3.078, -3.553, -9.797], [-4.617, -0.892, -9.798], [-3.078, -8.882, -9.795], [-1.541, -6.215, -9.792], [-0.001, -8.879, -9.79], [1.538, -6.215, -9.791], [-0.001, -3.553, -7.871], [-3.077, -3.552, -7.87], [-3.077, -8.881, -7.868], [-1.538, -0.89, -7.87], [-4.615, -0.89, -7.87], [-1.539, -6.216, -7.866], [-0.001, -8.88, -7.865], [1.537, -6.217, -7.866], [-3.077, -1.779, -7.26], [-1.539, -4.441, -7.259], [-4.615, -4.442, -7.259], [-0.001, -1.78, -7.26], [-3.077, -7.106, -7.258], [-1.539, -9.77, -7.259], [1.537, -9.771, -7.259], [-0.001, -7.105, -7.256], [1.538, -9.77, -5.348], [-0.0, -7.106, -5.347], [-1.538, -4.442, -5.348], [-1.538, -9.77, -5.348], [-3.076, -7.106, -5.348], [-4.614, -4.442, -5.348], [0.0, -1.779, -5.349], [-3.076, -1.778, -5.349], [-3.076, -8.88, -4.734], [1.538, -6.216, -4.734], [-0.0, -3.553, -4.735], [-0.0, -8.881, -4.735], [-1.538, -6.217, -4.734], [-3.076, -3.553, -4.734], [-4.614, -0.89, -4.735], [-1.538, -0.89, -4.735], [-3.076, -8.879, -2.836], [1.538, -6.215, -2.836], [0.0, -3.552, -2.836], [0.0, -8.879, -2.836], [-1.538, -6.215, -2.836], [-3.076, -3.552, -2.836], [-4.614, -0.888, -2.836], [-1.538, -0.888, -2.836], [-1.538, -7.991, -2.205], [-3.076, -5.327, -2.205], [-4.614, -2.664, -2.205], [1.538, -7.991, -2.205], [0.0, -5.327, -2.205], [-1.538, -2.664, -2.205], [-3.076, 0.0, -2.205], [0.0, 0.0, -2.205], [-1.538, -7.991, -0.312], [-3.076, -5.327, -0.312], [-4.614, -2.664, -0.312], [1.538, -7.991, -0.312], [0.0, -5.327, -0.312], [-1.538, -2.664, -0.312], [-3.076, 0.0, -0.312], [0.0, 0.0, -0.312], [-3.076, -8.879, 0.312], [1.538, -6.215, 0.312], [0.0, -3.552, 0.312], [0.0, -8.879, 0.312], [-1.538, -6.215, 0.312], [-3.076, -3.552, 0.312], [-4.614, -0.888, 0.312], [-1.538, -0.888, 0.312], [-3.076, -8.879, 2.199], [1.538, -6.215, 2.199], [0.0, -3.552, 2.199], [0.0, -8.879, 2.199], [-1.538, -6.215, 2.199], [-3.076, -3.552, 2.199], [-4.614, -0.888, 2.199], [-1.538, -0.888, 2.199], [1.538, -9.767, 2.83], [0.0, -7.103, 2.83], [-1.538, -4.44, 2.83], [-1.538, -9.767, 2.83], [-3.076, -7.103, 2.83], [-4.614, -4.44, 2.83], [0.0, -1.776, 2.83], [-3.076, -1.776, 2.83], [1.538, -9.765, 4.737], [-0.005, -7.11, 4.722], [-1.538, -4.436, 4.746], [-1.538, -9.785, 4.727], [-3.072, -7.11, 4.721], [-4.615, -4.429, 4.723], [-0.001, -1.77, 4.748], [-3.075, -1.77, 4.747], [-3.061, -8.888, 5.338], [1.538, -6.209, 5.303], [0.005, -3.541, 5.359], [-0.015, -8.89, 5.338], [-1.538, -6.219, 5.34], [-3.082, -3.541, 5.359], [-4.614, -0.894, 5.387], [-1.538, -0.877, 5.37], [1.539, -6.209, 7.165], [-3.051, -8.889, 7.231], [-0.024, -8.892, 7.232], [-1.539, -6.219, 7.243], [0.007, -3.541, 7.269], [-3.085, -3.54, 7.268], [-1.539, -0.87, 7.275], [-4.613, -0.893, 7.324], [1.536, -7.994, 7.726], [0.016, -5.334, 7.822], [-3.092, -5.331, 7.826], [-1.54, -2.644, 7.876], [-1.536, -7.983, 7.89], [-6.155, 0.009, 7.934], [-3.072, 0.006, 7.945], [-4.614, -2.668, 7.958], [1.532, -7.99, 9.535], [0.033, -5.356, 9.706], [-3.109, -5.349, 9.712], [-1.539, -2.646, 9.752], [-3.084, -10.62, 9.863], [0.009, -10.633, 9.885], [-1.533, -7.951, 9.908], [-4.616, -2.683, 9.993], [1.538, -6.309, 10.3], [-3.166, -8.806, 10.36], [-1.538, -6.108, 10.382], [0.094, -8.822, 10.393], [-0.083, -3.626, 10.405], [-2.995, -3.615, 10.432], [-1.524, -0.901, 10.569], [-4.627, -0.831, 10.624], [1.531, -7.873, 12.272], [-1.545, -4.571, 12.316], [-3.133, -10.189, 13.016], [-1.365, -7.483, 13.117], [-3.065, -0.771, 13.159], [-0.005, -2.309, 13.166], [-4.409, -5.049, 13.242], [1.653, -7.708, 15.499], [-1.376, -4.831, 15.559], [-4.412, -2.756, 16.48], [-1.35, -9.664, 16.27], [-1.29, -0.929, 16.409], [-1.37, -3.153, 19.018], [-4.455, -5.389, 18.683], [-1.369, -7.194, 18.679], [1.707, -9.275, 18.816], [-4.438, -0.607, 19.448]]}}, {"contact_face": "(211)", "contact_strains_percent": [3.0, -2.9], "area_angstrom2": 65.5, "formula": "C64Na24Si69", "electron_barrier_eV": 1.61, "hole_barrier_eV": 1.52, "interface_energy_J_per_m2": 2.09, "rough_electron_barrier_at_the_opposite_face_eV": 3.12, "k_mesh": [4, 4, 1], "largest_force_eV_per_angstrom": 0.056, "relaxation_settled": true, "thickest_mixed_layer_angstrom": 0.1, "contact_atoms": 24, "contact_atoms_over_3.6_angstrom_from_the_semiconductors": 11, "structure_from_the_learned_potential": {"lattice_angstrom": [[6.152, 0.0, 0.0], [0.0, 10.655, 0.0], [-0.668, 1.377, 34.85]], "species": ["Na", "Na", "Na", "Na", "Na", "Na", "Si", "Si", "Si", "Si", "C", "C", "C", "C", "C", "C", "C", "C", "Si", "Si", "Si", "Si", "Si", "Si", "Si", "Si", "C", "C", "C", "C", "C", "C", "C", "C", "Si", "Si", "Si", "Si", "Si", "Si", "Si", "Si", "C", "C", "C", "C", "C", "C", "C", "C", "Si", "Si", "Si", "Si", "Si", "Si", "Si", "Si", "C", "C", "C", "C", "C", "C", "C", "C", "Si", "Si", "Si", "Si", "Si", "Si", "Si", "Si", "C", "C", "C", "C", "C", "C", "C", "C", "Si", "Si", "Si", "Si", "Si", "Si", "Si", "Si", "C", "C", "C", "C", "C", "C", "C", "C", "Si", "Si", "Si", "Si", "Si", "Si", "Si", "Si", "C", "C", "C", "C", "C", "C", "C", "C", "Si", "Si", "Si", "Si", "Si", "Si", "Si", "Si", "C", "C", "C", "C", "C", "C", "C", "C", "Si", "Si", "Si", "Si", "Si", "Si", "Si", "Si", "Si", "Na", "Na", "Na", "Na", "Na", "Na", "Na", "Na", "Na", "Na", "Na", "Na", "Na", "Na", "Na", "Na", "Na", "Na"], "cartesian_positions_angstrom": [[4.585, 9.964, -12.598], [4.588, 2.902, -12.308], [1.53, 10.499, -10.477], [1.532, 4.208, -10.249], [4.614, 7.069, -9.988], [1.54, 7.766, -9.702], [4.612, 10.335, -9.76], [4.607, 3.962, -9.73], [3.356, 1.827, -9.62], [5.866, 1.833, -9.622], [4.611, 9.836, -7.916], [3.083, 7.097, -7.9], [6.14, 7.098, -7.902], [1.535, 9.761, -7.923], [4.612, 4.389, -7.877], [1.536, 4.431, -7.803], [3.071, 1.78, -7.78], [0.001, 1.781, -7.782], [1.536, 6.212, -7.345], [0.024, 8.861, -7.353], [3.048, 8.862, -7.353], [4.612, 6.242, -7.323], [1.536, 0.814, -7.266], [0.045, 3.582, -7.225], [3.028, 3.582, -7.226], [4.612, 0.897, -7.168], [3.086, 8.885, -5.374], [-0.009, 8.885, -5.374], [4.614, 0.884, -5.3], [3.081, 3.549, -5.316], [1.538, 0.885, -5.342], [-0.005, 3.55, -5.316], [4.615, 6.198, -5.365], [1.539, 6.222, -5.351], [4.614, 9.747, -4.738], [1.538, 9.754, -4.76], [0.008, 1.778, -4.722], [4.614, 4.444, -4.73], [3.068, 1.778, -4.723], [1.538, 4.459, -4.743], [0.002, 7.101, -4.77], [3.075, 7.1, -4.77], [4.614, 9.767, -2.836], [1.538, 9.767, -2.836], [0.0, 1.776, -2.836], [4.614, 4.44, -2.836], [3.076, 1.776, -2.836], [1.538, 4.44, -2.836], [0.0, 7.103, -2.836], [3.076, 7.103, -2.836], [0.0, 0.0, -2.205], [3.076, 0.0, -2.205], [1.538, 2.664, -2.205], [0.0, 5.327, -2.205], [4.614, 2.664, -2.205], [3.076, 5.327, -2.205], [1.538, 7.991, -2.205], [4.614, 7.991, -2.205], [0.0, 0.0, -0.312], [3.076, 0.0, -0.312], [1.538, 2.664, -0.312], [0.0, 5.327, -0.312], [4.614, 2.664, -0.312], [3.076, 5.327, -0.312], [1.538, 7.991, -0.312], [4.614, 7.991, -0.312], [4.614, 9.767, 0.312], [1.538, 9.767, 0.312], [0.0, 1.776, 0.312], [4.614, 4.44, 0.312], [3.076, 1.776, 0.312], [1.538, 4.44, 0.312], [0.0, 7.103, 0.312], [3.076, 7.103, 0.312], [4.614, 9.767, 2.199], [1.538, 9.767, 2.199], [0.0, 1.776, 2.199], [4.614, 4.44, 2.199], [3.076, 1.776, 2.199], [1.538, 4.44, 2.199], [0.0, 7.103, 2.199], [3.076, 7.103, 2.199], [3.076, 8.879, 2.83], [0.0, 8.879, 2.83], [4.614, 0.888, 2.83], [3.076, 3.552, 2.83], [1.538, 0.888, 2.83], [0.0, 3.552, 2.83], [4.614, 6.215, 2.83], [1.538, 6.215, 2.83], [3.077, 8.876, 4.726], [0.0, 8.867, 4.714], [4.616, 0.889, 4.724], [3.076, 3.566, 4.727], [1.536, 0.89, 4.724], [-0.0, 3.555, 4.739], [4.614, 6.217, 4.74], [1.539, 6.218, 4.74], [4.626, 9.758, 5.325], [1.528, 9.759, 5.323], [-0.0, 1.778, 5.354], [4.615, 4.444, 5.37], [3.077, 1.793, 5.325], [1.537, 4.445, 5.368], [0.0, 7.099, 5.368], [3.077, 7.104, 5.365], [3.077, 1.8, 7.202], [1.519, 9.756, 7.201], [4.634, 9.756, 7.206], [-0.001, 1.778, 7.257], [3.078, 7.106, 7.268], [1.535, 4.444, 7.273], [0.0, 7.103, 7.275], [4.615, 4.444, 7.276], [3.075, 10.656, 7.71], [0.003, 10.656, 7.867], [1.54, 2.665, 7.88], [4.612, 2.665, 7.888], [1.54, 7.995, 7.89], [4.614, 7.993, 7.896], [3.074, 5.331, 7.91], [-0.001, 5.331, 7.923], [3.071, 10.653, 9.519], [1.541, 2.645, 9.795], [1.545, 8.015, 9.807], [0.003, 10.659, 9.806], [3.066, 5.336, 9.814], [4.604, 2.644, 9.816], [4.606, 8.011, 9.823], [6.144, 5.333, 9.843], [3.064, 1.676, 10.3], [4.542, 9.829, 10.305], [1.611, 9.818, 10.324], [1.545, 4.414, 10.477], [0.01, 1.774, 10.477], [3.064, 7.112, 10.495], [4.585, 4.434, 10.49], [0.012, 7.14, 10.501], [3.098, 10.639, 12.205], [4.614, 8.225, 12.848], [4.538, 2.408, 12.831], [2.974, 5.302, 12.949], [6.122, 5.246, 12.945], [1.494, 8.353, 13.209], [1.319, 1.96, 13.368], [4.021, 7.052, 16.058], [3.866, 10.625, 15.381], [4.065, 3.55, 16.043], [0.859, 8.573, 17.137], [0.816, 1.453, 17.106], [0.999, 5.046, 16.915], [3.921, 9.343, 19.016], [3.886, 2.206, 19.121], [3.992, 5.766, 19.288], [0.839, 10.716, 20.423], [0.852, 3.595, 20.573], [0.89, 7.306, 20.958]]}, "structure_relaxed_in_r2scan": {"lattice_angstrom": [[6.152, 0.0, 0.0], [0.0, 10.655, 0.0], [-0.731, 1.346, 34.72]], "species": ["Na", "Na", "Na", "Na", "Na", "Na", "Si", "Si", "Si", "Si", "C", "C", "C", "C", "C", "C", "C", "C", "Si", "Si", "Si", "Si", "Si", "Si", "Si", "Si", "C", "C", "C", "C", "C", "C", "C", "C", "Si", "Si", "Si", "Si", "Si", "Si", "Si", "Si", "C", "C", "C", "C", "C", "C", "C", "C", "Si", "Si", "Si", "Si", "Si", "Si", "Si", "Si", "C", "C", "C", "C", "C", "C", "C", "C", "Si", "Si", "Si", "Si", "Si", "Si", "Si", "Si", "C", "C", "C", "C", "C", "C", "C", "C", "Si", "Si", "Si", "Si", "Si", "Si", "Si", "Si", "C", "C", "C", "C", "C", "C", "C", "C", "Si", "Si", "Si", "Si", "Si", "Si", "Si", "Si", "C", "C", "C", "C", "C", "C", "C", "C", "Si", "Si", "Si", "Si", "Si", "Si", "Si", "Si", "C", "C", "C", "C", "C", "C", "C", "C", "Si", "Si", "Si", "Si", "Si", "Si", "Si", "Si", "Si", "Na", "Na", "Na", "Na", "Na", "Na", "Na", "Na", "Na", "Na", "Na", "Na", "Na", "Na", "Na", "Na", "Na", "Na"], "cartesian_positions_angstrom": [[4.622, 9.769, -12.562], [4.615, 2.924, -12.266], [1.538, 10.502, -10.464], [1.536, 4.281, -10.183], [4.595, 7.147, -9.906], [1.53, 7.818, -9.622], [4.612, 10.367, -9.752], [4.611, 3.996, -9.694], [3.341, 1.852, -9.649], [5.884, 1.851, -9.65], [4.612, 9.835, -7.926], [3.084, 7.105, -7.874], [6.138, 7.104, -7.874], [1.536, 9.771, -7.924], [4.612, 4.407, -7.86], [1.536, 4.441, -7.755], [3.074, 1.793, -7.799], [-0.002, 1.793, -7.799], [1.536, 6.224, -7.31], [0.018, 8.882, -7.331], [3.054, 8.883, -7.331], [4.611, 6.236, -7.286], [1.536, 0.832, -7.268], [0.029, 3.574, -7.207], [3.043, 3.575, -7.207], [4.612, 0.902, -7.169], [3.082, 8.886, -5.377], [-0.009, 8.886, -5.377], [4.612, 0.885, -5.307], [3.08, 3.549, -5.313], [1.537, 0.888, -5.354], [-0.006, 3.549, -5.313], [4.612, 6.203, -5.357], [1.537, 6.224, -5.343], [4.613, 9.753, -4.734], [1.537, 9.763, -4.753], [0.007, 1.774, -4.718], [4.613, 4.445, -4.722], [3.067, 1.774, -4.718], [1.537, 4.454, -4.732], [-0.005, 7.109, -4.757], [3.079, 7.11, -4.757], [4.614, 9.767, -2.836], [1.538, 9.767, -2.836], [0.0, 1.776, -2.836], [4.614, 4.44, -2.836], [3.076, 1.776, -2.836], [1.538, 4.44, -2.836], [0.0, 7.103, -2.836], [3.076, 7.103, -2.836], [0.0, 0.0, -2.205], [3.076, 0.0, -2.205], [1.538, 2.664, -2.205], [0.0, 5.327, -2.205], [4.614, 2.664, -2.205], [3.076, 5.327, -2.205], [1.538, 7.991, -2.205], [4.614, 7.991, -2.205], [0.0, 0.0, -0.312], [3.076, 0.0, -0.312], [1.538, 2.664, -0.312], [0.0, 5.327, -0.312], [4.614, 2.664, -0.312], [3.076, 5.327, -0.312], [1.538, 7.991, -0.312], [4.614, 7.991, -0.312], [4.614, 9.767, 0.312], [1.538, 9.767, 0.312], [0.0, 1.776, 0.312], [4.614, 4.44, 0.312], [3.076, 1.776, 0.312], [1.538, 4.44, 0.312], [0.0, 7.103, 0.312], [3.076, 7.103, 0.312], [4.614, 9.767, 2.199], [1.538, 9.767, 2.199], [0.0, 1.776, 2.199], [4.614, 4.44, 2.199], [3.076, 1.776, 2.199], [1.538, 4.44, 2.199], [0.0, 7.103, 2.199], [3.076, 7.103, 2.199], [3.076, 8.879, 2.83], [0.0, 8.879, 2.83], [4.614, 0.888, 2.83], [3.076, 3.552, 2.83], [1.538, 0.888, 2.83], [0.0, 3.552, 2.83], [4.614, 6.215, 2.83], [1.538, 6.215, 2.83], [3.077, 8.872, 4.729], [0.0, 8.864, 4.716], [4.616, 0.886, 4.728], [3.076, 3.563, 4.732], [1.537, 0.888, 4.728], [0.0, 3.552, 4.743], [4.615, 6.212, 4.744], [1.538, 6.213, 4.744], [4.625, 9.756, 5.327], [1.528, 9.758, 5.325], [-0.0, 1.776, 5.356], [4.616, 4.442, 5.374], [3.077, 1.792, 5.33], [1.537, 4.442, 5.371], [0.0, 7.098, 5.368], [3.077, 7.1, 5.366], [3.078, 1.797, 7.21], [1.522, 9.754, 7.204], [4.633, 9.753, 7.208], [0.0, 1.774, 7.262], [3.078, 7.099, 7.274], [1.536, 4.441, 7.285], [0.001, 7.101, 7.284], [4.618, 4.441, 7.29], [3.076, 10.654, 7.718], [0.004, 10.651, 7.87], [1.54, 2.659, 7.89], [4.614, 2.659, 7.897], [1.544, 7.996, 7.892], [4.612, 7.994, 7.898], [3.075, 5.326, 7.924], [0.003, 5.331, 7.935], [3.076, 10.657, 9.527], [1.543, 2.64, 9.814], [1.554, 8.02, 9.814], [0.007, 10.65, 9.815], [3.073, 5.332, 9.841], [4.612, 2.644, 9.831], [4.606, 8.017, 9.831], [6.158, 5.338, 9.876], [3.07, 1.681, 10.31], [4.545, 9.831, 10.318], [1.616, 9.821, 10.332], [1.554, 4.408, 10.497], [0.011, 1.757, 10.507], [3.07, 7.117, 10.497], [4.602, 4.432, 10.486], [0.016, 7.155, 10.503], [3.11, 10.636, 12.207], [4.632, 8.239, 12.789], [4.561, 2.43, 12.771], [3.029, 5.327, 12.854], [6.161, 5.304, 12.901], [1.527, 8.348, 13.012], [1.386, 2.127, 13.111], [3.976, 7.043, 16.009], [3.747, 10.625, 15.31], [3.994, 3.582, 16.013], [0.844, 8.601, 17.101], [0.784, 1.514, 17.014], [0.928, 5.074, 17.144], [3.92, 9.301, 18.882], [3.876, 2.138, 19.012], [4.002, 5.726, 19.178], [0.828, 10.734, 20.203], [0.821, 3.565, 20.408], [0.944, 7.28, 20.688]]}}], "notes_on_the_results": {"notes": ["the search could add or remove atoms at the chemical potentials given, as if from a reservoir, and the interface energy includes what that gained; had the two crystals been their only source, with pure elements left over, the same cells would give 2.08 J/m², or less if those elements reacted in turn"]}, "run_times": ["structure search with the learned potential PET-MAD, 3 runs (157 to 195 atoms): 955 to 1,043 s each on 16 vCPUs (AMD EPYC).", "r²SCAN relaxation in our DFT code, 3 runs (157 to 195 atoms): 92 to 148 s each on 16 vCPUs (AMD EPYC).", "r²SCAN single point in our DFT code (195 atoms): 775 s on 16 vCPUs (AMD EPYC).", "r²SCAN single point in our DFT code, 2 runs (157 to 173 atoms): 137 to 140 s each on 16 vCPUs (AMD EPYC)."]}